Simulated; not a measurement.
{"formula": "Pd3Ag2Al", "space_group": "Cmmm", "property": "plasma frequency and Fermi velocity", "method": {"name": "r²SCAN", "program": "The DFT code and BoltzTraP2 26.3.1", "known_error": "In our tests on 28 metals, its plasma frequencies missed the measured ones by 13% in the median and were mostly too high, most of all in the magnets Fe and FeSn, at 1.7 and 2.6 times the measured."}, "notes": ["BoltzTraP2 interpolated the bands from 3496 irreducible k-points. The sums over the Fermi surface are at 300 K, without spin–orbit coupling. The plasma frequency is Drude's, unscreened. All electrons are taken to have one mean free path λ, which isn't calculated. Correlations that make electrons heavier are left out."], "structure": {"cell": {"a": 4.19, "b": 12.551, "c": 7.031}, "sites": [["Pd", "4k", 0, 0, 0.2637], ["Pd", "8n", 0, 0.326, 0.2789], ["Ag", "2b", 0.5, 0, 0], ["Ag", "2c", 0.5, 0, 0.5], ["Ag", "4i", 0, 0.1666, 0], ["Al", "4j", 0, 0.1604, 0.5]], "relaxed_in": "r²SCAN", "starting_structure": "a calculated one from the Alexandria database"}, "values": {"plasma_frequency_eV": 5.54, "rms_fermi_velocity_1e5_m_per_s": 8.61, "resistivity_times_mean_free_path_1e-16_ohm_m2": 14.6, "lowest_plasma_frequency_eV": 4.52, "highest_plasma_frequency_eV": 6.44, "resistivity_times_mean_free_path_along_best_axis_1e-16_ohm_m2": 11.3, "resistivity_times_mean_free_path_along_worst_axis_1e-16_ohm_m2": 19.7}, "ground_state": {"method": "r²SCAN", "program": "dft", "energy_above_hull_meV_per_atom": 23, "magnetic_order": "none"}, "notes_on_the_results": {"notes": ["The plasma frequency is 6.44 eV along c, 5.48 along a and 4.52 along b, with a root mean square of 5.54. On their own k-mesh, these sums have 0.24 states per eV and atom at the Fermi level.", "The resistivity times λ is 11.3 × 10⁻¹⁶ Ω m² along c, 14.9 along a and 19.7 along b, with a harmonic mean of 14.6."]}, "run_times": {"this_property": ["r²SCAN single point with band energies, 14 runs (12 atoms, 240 k-points): from 10 s (bands at 83 k-points) to 39 s (bands at 320 k-points) on 16 vCPUs, summing to 5.3 min.", "BoltzTraP2, band interpolation and Boltzmann transport, 4 runs (12 atoms): from 12 s (6 bands, 192 irreducible k-points) to 19 s (6 bands, 1,326 irreducible k-points) on 4 vCPUs (Intel Xeon), summing to 60 s.", "BoltzTraP2, band interpolation and Boltzmann transport (12 atoms, 6 bands, 3,496 irreducible k-points): 42 s on 32 vCPUs (AMD EPYC).", "Together these used 1.8 vCPU-hours."]}}